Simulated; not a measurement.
{"formula": "YCuSnSe3", "space_group": "P2_1/m", "property": "electric field gradients and quadrupole couplings", "method": {"name": "r²SCAN", "program": "dft", "known_error": "In our tests on 74 crystals, 83 quadrupole couplings of various elements lay typically 10% from the measured ones, and within 25% four times in five, though small ones can be far off."}, "notes": ["The gradients are for atoms at rest. Vzz is the tensor's principal value of largest size. A coupling is the size of eQVzz/h, for the isotope's tabulated quadrupole moment Q (Stone, IAEA, INDC(NDS)-0833, 2021). A site's number counts its element's sites in the structure's order.", "Spin–orbit coupling is left out, which can move the gradients at and beside Sn. In our tests it moved some heavy elements' by next to nothing, and Bi's in Bi₂Se₃ by over half.", "The remaining notes are on the crystal's structure and ground state.", "r²SCAN puts Cu's and Ag's filled d levels too high, so such a compound's gap is typically 0.6 to 1.1 eV too narrow, and can close."], "caution": "Some of these results are doubtful; see the notes after them.", "values": {"sites": {"Y": {"Vzz_1e21_V_per_m2": -1.28, "asymmetry": 0.25}, "Cu": {"Vzz_1e21_V_per_m2": 1.56, "asymmetry": 0.01, "Vzz_axis": "towards a neighbouring Se", "isotope": "63Cu", "quadrupole_coupling_size_MHz": 8.3, "highest_NQR_line_MHz": 4.15}, "Sn": {"Vzz_1e21_V_per_m2": 2.9, "asymmetry": 0.91}, "Se1": {"Vzz_1e21_V_per_m2": -8.19, "asymmetry": 0.49}, "Se2": {"Vzz_1e21_V_per_m2": -8.29, "asymmetry": 0.44}, "Se3": {"Vzz_1e21_V_per_m2": 6.47, "asymmetry": 0.52}}}, "structure": {"cell": {"a": 8.479, "b": 4.022, "c": 8.912, "beta": 103.37}, "sites": [["Y", "2e", 0.1727, 0.25, 0.1702], ["Cu", "2e", 0.578, 0.25, 0.5773], ["Sn", "2e", 0.684, 0.25, 0.2372], ["Se", "2e", 0.0693, 0.25, 0.8363], ["Se", "2e", 0.2763, 0.25, 0.4945], ["Se", "2e", 0.5992, 0.25, 0.8618]], "relaxed_in": "r²SCAN", "starting_structure": "a calculated one from the Open Quantum Materials Database"}, "ground_state": {"method": "r²SCAN", "program": "dft", "energy_above_hull_meV_per_atom": 57, "magnetic_order": "none"}, "notes_on_the_results": {"notes": ["By Löwdin's projections, Cu's d orbitals hold 9.80 electrons, and dxy + dx²−y² − (dxz + dyz)/2 − dz² is +0.01, with z along the axis of Vzz. These counts move charge from anions to cations, so they compare only between sites with like neighbours, and to about 0.03 electron. A positive imbalance makes Vzz more positive, but uneven p orbitals, which aren't counted, often outweigh it.", "Where the asymmetry is near 1, Vzz's sign and axis say little.", "The remaining notes are on the crystal's structure and ground state.", "The crystal's relaxation moved far from the starting structure."]}, "run_times": {"this_property": ["r²SCAN single point with electric field gradients (12 atoms, 144 k-points): 55 s on 4 vCPUs (Intel Xeon).", "r²SCAN single point (12 atoms, 144 k-points): 74 s on 4 vCPUs (Intel Xeon).", "Together these used 8.6 vCPU-minutes."]}}